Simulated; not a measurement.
{"formula": "Ga2O3", "space_group": "C2/m", "property": "a dopant's or impurity's charge states, levels and formation energy", "of": {"defect": "Ba on Ga's site", "site": ["Ga", "4i", 0.0905, 0, 0.2948]}, "series": ["Guests on Ga's site in Ga2O3 (C2/m)", "Ba on Ga's site in different crystals"], "results": {"r²SCAN": {"method": {"name": "r²SCAN supercell at one k-point, searched from several starting structures in PBEsol, corrected for its size, and set against HSE06's band edges, with the energies of the states that are stable or nearly so from a larger supercell of 160 atoms", "program": "VASP 6.6.1 for the supercells and the alignment of the band edges, and our DFT code for the host's permittivities, gap in HSE06 and competing phases, with our own scripts for the search, the relaxations and the size correction", "known_error": "As it's run here, 23 levels of single acceptors were 0.20 eV from measured ones on average, or 48% of their mean depth, and mostly too deep. It gave no value for 1 more, which may be the harder ones. The tests of the method as it's run here weren't blind: the calculation, and our rules for which values count, were refined after results on those cases had been seen, though nothing was fitted to them. With earlier builds and no larger supercell, a blind test missed our pass mark on 15 acceptors, whose depths were 0.20 eV from measured ones on average (75% of the mean depth), and mostly too large. Localised holes have come out as much as 0.8 eV too deep, which for Zn in Ga₂O₃ was 108% of the measured depth. Formation energies were checked only for 8 interstitial 3d metals in Si, and were 0.43 eV (16%) from measured ones on average, and mostly too low.", "formation_energies": "They are VASP's, all lowered by 0.04 eV, which is our DFT code's difference from it on single points at a charge of −1, each with its own elements. That is because VASP's PAW files here are lighter."}, "values": {"host_band_gap_in_HSE06_eV": 4.2, "stable_charges": [2, 0, -1], "further_charges_may_be_stable": true, "transition_levels": [{"charges": "+2/0", "rests_on": "the carrier's orbital in the distorted cell without it, which avoids self-interaction", "above_valence_band_eV": 1.52, "below_conduction_band_eV": 2.67}, {"charges": "0/-1", "rests_on": "the carrier's orbital in the distorted cell without it, which avoids self-interaction", "above_valence_band_eV": 1.8, "below_conduction_band_eV": 2.4, "kind": "hole localised at the defect"}], "formation_energy_with_fermi_level_at_valence_band_top_eV": {"+2": 2.73, "+1": 4.86, "0": 5.78, "-1": 7.57}, "formation_energy_with_fermi_level_in_mid_gap_eV": 5.48, "growth_for_these_energies": {"favours_the_defect": "most", "chemical_potentials_from_elements_at_0_K_eV": {"Ba": -5.81, "Ga": -3.57}, "in_equilibrium_with": ["O₂ gas at 1000 K and 1 bar", "solid BaGa₁₂O₁₉ from the Materials Project"]}, "unpaired_electrons": {"+2": 1, "0": 1, "-1": 0}, "capture_of_a_carrier": {"charge_before": 0, "captures": "electron", "zero_phonon_line_eV": 2.4, "relaxation_energy_eV": 1.26, "mean_phonon_energy_meV": 59, "huang_rhys_factor": 21.2, "classical_barrier_to_nonradiative_capture_eV": 0.26, "emission_peak_if_radiative_eV": 1.14, "emission_width_at_300_K_eV": 0.71}}, "bader_charges": {"method": "Bader's partition of r²SCAN's density in our DFT code, on VASP's structures and spins, in units of e. They are usually much smaller than formal charges.", "by_the_cell's_charge": {"+3": {"atom_that_it_replaces": 1.95, "nearest_neighbours": [{"element": "Ga", "count": 1, "mean_charge": 1.96, "in_the_perfect_crystal": 2.03}, {"element": "O", "count": 8, "mean_charge": -1.04, "in_the_perfect_crystal": -1.33}]}, "+2": {"guest": 1.59, "atom_that_it_replaces": 1.95, "nearest_neighbours": [{"element": "Ga", "count": 1, "mean_charge": 1.95, "in_the_perfect_crystal": 2.03}, {"element": "O", "count": 9, "mean_charge": -1.12, "in_the_perfect_crystal": -1.33}]}, "−1": {"guest": 1.5, "atom_that_it_replaces": 1.95, "nearest_neighbours": [{"element": "O", "count": 4, "mean_charge": -1.35, "in_the_perfect_crystal": -1.33}]}}}, "second_code": {"method": "Our DFT code repeated the stable states in r²SCAN as single points on VASP's structures and spins, with its own PAW files and its own energies of the elements. It then searched each for a lower electronic state, with the spin free and the atoms held. The structures, the band edges, any change in a larger supercell and any hydrogen-like estimate are taken from the first calculation, so those aren't checked. For a localised carrier only the closed shell at its structure was repeated, since its energy is taken from that.", "levels_above_valence_band": {"(+2/0)": {"VASP_eV": 1.52, "dft_eV": 1.56, "difference_as_percent_of_the_gap": 0.8}, "(0/−1)": {"VASP_eV": 1.8, "dft_eV": 1.79, "difference_as_percent_of_the_gap": -0.1}}, "formation_energy_from_the_elements_in_mid_gap": {"VASP_eV": 3.28, "dft_eV": 3.24, "difference_as_percent": -1.3}, "search_by_charge": {"+3": "It found no state more than 0.05 eV lower.", "+2": "It found no state more than 0.05 eV lower.", "−1": "It found no state more than 0.05 eV lower."}}}, "HSE06": {"method": {"name": "HSE06 supercell at one k-point, with the atoms relaxed from where r²SCAN left them after a search in PBEsol, and corrected for its size, with r²SCAN's changes of energy in a larger supercell of 160 atoms", "program": "Our DFT code, after the semilocal runs in VASP 6.6.1, with our own scripts for the search, the relaxations and the size correction", "known_error": "As it's run here, 22 levels of single acceptors were 0.12 eV from measured ones on average, or 29% of their mean depth. It gave no value for 2 more, which may be the harder ones. The tests of the method as it's run here weren't blind: the calculation, and our rules for which values count, were refined after results on those cases had been seen, though nothing was fitted to them. It usually binds a localised hole less deeply than the study in r²SCAN does."}, "values": {"host_band_gap_eV": 4.21, "stable_charges": [2, -1], "further_charges_may_be_stable": true, "transition_levels": [{"charges": "+2/-1", "above_valence_band_eV": 1.64, "below_conduction_band_eV": 2.56}]}}, "DD-RSH-CAM": {"method": {"name": "DD-RSH-CAM supercell at one k-point, with the atoms relaxed from where r²SCAN left them after a search in PBEsol, and corrected for its size, with r²SCAN's changes of energy in a larger supercell of 160 atoms", "program": "Our DFT code, after the semilocal runs in VASP 6.6.1, with our own scripts for the search, the relaxations and the size correction", "known_error": "As it's run here, 20 levels of single acceptors were 0.53 eV from measured ones on average, or 122% of their mean depth, and mostly too deep. We count that as a miss. It gave no value for 4 more, which may be the harder ones. The tests of the method as it's run here weren't blind: the calculation, and our rules for which values count, were refined after results on those cases had been seen, though nothing was fitted to them. Localised holes have come out over 1 eV too deep, which for Li in MgO is over 150% of the measured depth."}, "values": {"host_band_gap_eV": 5.72, "stable_charges": [2, -1], "further_charges_may_be_stable": true, "transition_levels": [{"charges": "+2/-1", "above_valence_band_eV": 2.71, "below_conduction_band_eV": 3.01}]}}}, "formation_energy_from_the_elements_in_mid_gap": {"about": "The guest comes from its element at 0 K, and any atom that it replaces returns to its own, so no compound limits their chemical potentials. The Fermi level is in the middle of HSE06's gap, and each method has its own lowest charge there. The elements have r²SCAN's structures and magnetic orders in each method, but for weak moments and moves worth under 0.05 eV, and any change that r²SCAN found in a larger supercell is added in each. Unless it's noted otherwise, the r²SCAN and rev-vdW-DF2 values are VASP's, shifted by our DFT code's difference from it on single points in r²SCAN. The HSE06 value comes from the same code and supercells as its levels, with no dispersion forces. The rev-vdW-DF2 value comes from single points in VASP on r²SCAN's structures and spins, at each charge within 0.5 eV of the lowest in r²SCAN. HSE06's and rev-vdW-DF2's formation energies haven't been checked against measurements.", "r²SCAN": {"program": "VASP, shifted towards our DFT code", "charge": -1, "energy_eV": 3.24}, "HSE06": {"program": "our DFT code", "charge": -1, "energy_eV": 3.38, "by_charge_with_fermi_level_at_valence_band_top_eV": {"+2": 0.55, "−1": 5.48}}, "rev-vdW-DF2": {"program": "VASP, shifted towards our DFT code", "charge": -1, "energy_eV": 2.98}, "agreement": {"on_the_sign": "they agree", "spread_eV": 0.4, "spread_as_percent_of_the_mean_size": 12}}, "explaining_quantities": {"about": "These are for the first supercell, and the charges that came out stable, except those whose energy is only an estimate. Each functional relaxes from the last one's structure, and stops once it's predicted to gain under 8 meV more (16 in r²SCAN, after its first step), so distances may be a few hundredths of an Å off its own minimum, or still the last one's. One k-point can split bonds that should be equal, by as much as 6% for a soft centre in a narrow gap, and so a splitting of that size doesn't show a real distortion. A guest's move off its site may be false too. Orbitals are Kohn–Sham ones at the supercell's one k-point, which misses the band edges, and count from that functional's own valence-band top with no correction for the cell's charge, so they aren't transition levels. The nearest atoms needn't all be bonded.", "host_band_edges_on_r²SCAN's_structure_with_the_mean_potentials_aligned": {"r²SCAN": {"valence_band_top_eV": 0.0, "conduction_band_bottom_eV": 3.0}, "HSE06": {"valence_band_top_eV": -0.86, "conduction_band_bottom_eV": 3.34}}, "host_static_permittivity_in_r²SCAN_principal_values": [10.1, 10.5, 12.4], "r²SCAN": {"moments_and_shares": "within VASP's atomic spheres", "nearest_atoms_of_the_replaced_atom_Å": {"O": [1.84, 1.84, 1.84, 1.87]}, "by_charge": {"+3": {"is_settled": false, "nearest_atoms_Å": {"O": [2.47, 2.54, 2.65, 2.67, 2.68, 2.89, 2.98, 3.0, 3.01], "Ga": [2.94]}, "guest_off_its_site_Å": 1.2, "largest_move_of_a_host_atom_Å": 3.2, "the_cell's_moment_μB": 2, "moment_on_the_guest_μB": 0.0, "highest_filled_orbital": {"eV": 0.17, "percent_on_the_guest": 1}, "lowest_empty_orbital": {"eV": 0.59, "percent_on_the_guest": 0}}, "+2": {"nearest_atoms_Å": {"O": [2.47, 2.53, 2.55, 2.67, 2.7, 2.97, 2.98, 2.98, 3.0], "Ga": [2.93]}, "guest_off_its_site_Å": 1.11, "largest_move_of_a_host_atom_Å": 3.27, "the_cell's_moment_μB": 1, "moment_on_the_guest_μB": 0.0, "highest_filled_orbital": {"eV": 0.44, "percent_on_the_guest": 0}, "lowest_empty_orbital": {"eV": 1.32, "percent_on_the_guest": 1}}, "0": {"nearest_atoms_Å": {"O": [2.31, 2.33, 2.35, 2.37]}, "guest_off_its_site_Å": 0.19, "largest_move_of_a_host_atom_Å": 0.72, "percent_of_the_trapped_carrier_on_the_guest": 5}, "-1": {"nearest_atoms_Å": {"O": [2.32, 2.33, 2.36, 2.39]}, "guest_off_its_site_Å": 0.2, "largest_move_of_a_host_atom_Å": 0.64, "the_cell's_moment_μB": 0, "highest_filled_orbital": {"eV": 0.71, "percent_on_the_guest": 9}, "lowest_empty_orbital": {"eV": 4.02, "percent_on_the_guest": 0}}}}, "HSE06": {"moments_and_shares": "Hirshfeld's and Voronoi's, in our DFT code", "nearest_atoms_of_the_replaced_atom_Å": {"O": [1.83, 1.84, 1.84, 1.87]}, "by_charge": {"+3": {"is_settled": false, "nearest_atoms_Å": {"O": [2.46, 2.5, 2.65, 2.68, 2.71, 2.87, 2.95, 3.04, 3.04], "Ga": [2.96]}, "guest_off_its_site_Å": 1.19, "largest_move_of_a_host_atom_Å": 3.18, "the_cell's_moment_μB": 2, "moment_on_the_guest_μB": 0.01, "highest_filled_orbital": {"eV": 0.25, "percent_on_the_guest": 1}, "lowest_empty_orbital": {"eV": 2.17, "percent_on_the_guest": 0}}, "+2": {"nearest_atoms_Å": {"O": [2.44, 2.51, 2.53, 2.65, 2.67, 2.95, 2.96, 2.99], "Ga": [2.96]}, "guest_off_its_site_Å": 1.06, "largest_move_of_a_host_atom_Å": 3.25, "the_cell's_moment_μB": 1, "moment_on_the_guest_μB": 0.01, "highest_filled_orbital": {"eV": 0.47, "percent_on_the_guest": 0}, "lowest_empty_orbital": {"eV": 3.03, "percent_on_the_guest": 2}}, "-1": {"nearest_atoms_Å": {"O": [2.31, 2.32, 2.33, 2.35]}, "guest_off_its_site_Å": 0.11, "largest_move_of_a_host_atom_Å": 0.53, "the_cell's_moment_μB": 0, "highest_filled_orbital": {"eV": 0.73, "percent_on_the_guest": 9}, "lowest_empty_orbital": {"eV": 5.27, "percent_on_the_guest": 0}}}}, "DD-RSH-CAM": {"moments_and_shares": "Hirshfeld's and Voronoi's, in our DFT code", "nearest_atoms_of_the_replaced_atom_Å": {"O": [1.83, 1.83, 1.83, 1.87]}, "by_charge": {"+3": {"is_settled": false, "nearest_atoms_Å": {"O": [2.47, 2.5, 2.63, 2.69, 2.74, 2.88, 2.94, 3.07, 3.08], "Ga": [2.97]}, "guest_off_its_site_Å": 1.17, "largest_move_of_a_host_atom_Å": 3.2, "the_cell's_moment_μB": 2, "moment_on_the_guest_μB": 0.01, "highest_filled_orbital": {"eV": 0.23, "percent_on_the_guest": 1}, "lowest_empty_orbital": {"eV": 4.54, "percent_on_the_guest": 1}}, "+2": {"nearest_atoms_Å": {"O": [2.44, 2.51, 2.52, 2.66, 2.66, 2.9, 2.95, 3.04], "Ga": [2.96]}, "guest_off_its_site_Å": 1.02, "largest_move_of_a_host_atom_Å": 3.27, "the_cell's_moment_μB": 1, "moment_on_the_guest_μB": 0.01, "highest_filled_orbital": {"eV": 0.46, "percent_on_the_guest": 0}, "lowest_empty_orbital": {"eV": 5.27, "percent_on_the_guest": 2}}, "-1": {"nearest_atoms_Å": {"O": [2.3, 2.31, 2.33, 2.36]}, "guest_off_its_site_Å": 0.08, "largest_move_of_a_host_atom_Å": 0.53, "the_cell's_moment_μB": 0, "highest_filled_orbital": {"eV": 0.77, "percent_on_the_guest": 9}, "lowest_empty_orbital": {"eV": 6.84, "percent_on_the_guest": 0}}}}}, "structure": {"host": {"relaxed_in": "r²SCAN", "relaxed_by": "our DFT code", "cell": {"a": 12.256, "b": 3.04, "c": 5.809, "beta": 103.81}, "sites": [["Ga", "4i", 0.0905, 0, 0.2948], ["Ga", "4i", 0.3413, 0, 0.1856], ["O", "4i", 0.1642, 0, 0.6091], ["O", "4i", 0.1733, 0, 0.0635], ["O", "4i", 0.4963, 0, 0.7562]], "starting_structure": "a measured one from the Crystallography Open Database"}, "defect_in_r²SCAN": {"supercell_vectors_Å": [[7.517, 1.52, -5.638], [-6.128, 7.599, -0.002], [4.74, 7.599, 5.643]], "the_16_nearest_atoms_from_the_guest_by_charge_Å": {"+3, not settled": [["O", 1.95, 1.01, -1.13], ["O", 1.51, 0.53, 1.98], ["O", -0.59, 2.59, -0.04], ["O", 0.07, -0.43, -2.63], ["O", 1.04, 1.74, 1.75], ["O", 1.88, -1.96, -0.97], ["Ga", -2.88, -0.48, -0.29], ["O", -2.67, 1.01, 0.85], ["O", -1.14, -0.4, 2.75], ["O", -2.31, 0.99, -1.67], ["Ga", 1.34, -2.78, 0.6], ["O", 0.95, -2.05, 2.19], ["Ga", 2.11, -0.39, -2.48], ["O", -2.61, -1.92, 0.86], ["O", -2.25, -1.89, -1.63], ["Ga", -1.0, 1.06, -3.03]], "+2": [["O", 1.97, 0.92, -1.16], ["O", 1.48, 0.4, 2.01], ["O", -0.64, 2.47, 0.02], ["O", 1.08, 1.66, 1.79], ["O", 0.09, -0.53, -2.64], ["Ga", -2.85, -0.59, -0.32], ["O", 1.9, -2.05, -1.01], ["O", -2.72, 0.9, 0.83], ["O", -2.29, 0.88, -1.7], ["O", -1.14, -0.49, 2.73], ["Ga", 1.34, -2.83, 0.57], ["O", 0.96, -2.14, 2.19], ["Ga", 2.13, -0.5, -2.5], ["Ga", -0.98, 0.96, -3.05], ["O", -2.59, -2.04, 0.83], ["O", -2.23, -2.0, -1.66]], "0": [["O", 0.94, 0.15, 2.1], ["O", -1.05, 2.02, -0.52], ["O", 1.69, 0.14, -1.63], ["O", -1.2, -2.02, -0.3], ["O", -3.03, 0.13, 0.46], ["Ga", 0.26, -3.15, 0.02], ["O", -1.57, -1.35, 2.49], ["O", 2.94, -1.35, 0.46], ["Ga", 0.13, 3.27, -0.07], ["O", -0.27, -1.37, -2.98], ["Ga", 0.31, -1.37, 3.02], ["O", -2.62, 0.11, -2.06], ["Ga", -2.94, -1.4, -0.75], ["O", -1.6, 1.67, 2.47], ["Ga", -2.86, 1.74, -0.67], ["Ga", 0.29, 1.67, 2.97]], "-1": [["O", 1.06, 0.01, 2.06], ["O", -1.07, -1.96, -0.66], ["O", -1.04, 1.96, -0.8], ["O", 1.66, 0.02, -1.71], ["O", -3.01, 0.01, 0.34], ["Ga", 0.16, -3.15, -0.13], ["Ga", 0.12, 3.16, -0.2], ["O", -1.58, 1.5, 2.33], ["O", -1.56, -1.49, 2.35], ["Ga", 0.31, 1.53, 2.91], ["Ga", 0.33, -1.52, 2.92], ["O", 2.95, -1.49, 0.36], ["Ga", -2.85, 1.6, -0.81], ["Ga", -2.86, -1.59, -0.8], ["O", 3.0, 1.52, 0.37], ["Ga", -2.65, 0.0, 2.15]]}}}, "notes": {"on all the methods": ["Charges from +3 to −1 were calculated, in a supercell of 80 atoms whose images lie 9.5 Å apart. There, at one mean-value k-point, away from Γ, VASP relaxed 132 defect structures with PBEsol, and then, with r²SCAN, the best at each charge that the defect held. A relaxation stops, often at its first step in the second functional, once it is predicted to gain under 4 meV more in the first or 8 meV in the second (16 after its first step), and that gain is counted. One that runs out of steps may have up to 50 meV left. The size correction (after Kumagai and Oba) uses a static permittivity of 10.1 to 12.5 by axis. Of the structures in PBEsol, 48 began from random distortions on the reported site, at charges of +3, +2, 0 and −1, and four of these came to no usable end. Where PBEsol left other forms near the best there, the lowest few were relaxed in r²SCAN too. Last, six in PBEsol began from the best structure of a nearby charge. That stage found no clearly lower state that is counted. Each of two sites of Ga had its own search through the charges. The numbers here are for the site Ga1, on which the defect costs least in r²SCAN, to within 0.05 eV, at a charge of 0.", "The levels on the other site are only for information, and are from r²SCAN's energies in the first supercell, counted from HSE06's valence-band top. On Ga2 it costs 0.24 eV less in mid-gap, and has (+2/0) unsettled at 0.86 eV; (0/−1) at 1.68 eV.", "Only the nearest neighbours are listed, so longer bonds may be left out.", "An element's sites are numbered in the order in which the structure lists them.", "Every value leaves out spin–orbit coupling, which in r²SCAN hardly changes the host's gap.", "The host was relaxed with its symmetry kept. On a coarser k-mesh that both codes took, VASP's gap with the supercell's PAW files differs from our DFT code's in HSE06 by −0.022 eV (−0.5%), and in DD-RSH-CAM by −0.020 eV (−0.4%).", "DD-RSH-CAM's share of exact exchange comes from the electronic permittivity in r²SCAN, and wasn't made self-consistent. Fitted to the screening in the random-phase approximation on r²SCAN's bands, its inverse range is 1.48 Å⁻¹.", "The search can still miss a lower structure. In 91 settled defects of a random sample, twelve further random starting structures at each charge that they held lowered the least energy at some Fermi level by over 0.1 eV in 11, in r²SCAN's first supercell. The median of those falls was 0.4 eV (17% of the gap), and the largest 1.9 eV. Counting unstable charges too, 27 of 424 states fell by over 0.1 eV. This record's values include no such further random structures.", "To scale any error here, 0.1 eV is 2.4% of this crystal's gap in HSE06. The tests and other runs of ours that the methods' notes cite mostly used earlier builds of the programs."], "on r²SCAN": ["Aligned by the mean electrostatic potential, HSE06's valence-band top lies 0.86 eV below r²SCAN's, and its conduction-band bottom 0.34 eV above r²SCAN's, whose gap is 3.00 eV with the supercell's settings. Unless it is said below, a deep level stays put while those edges move, so its depth changes by that edge's shift.", "With r²SCAN, VASP also relaxed the states that are stable or nearly so in a larger supercell, of 160 atoms whose images lie 12.2 Å apart, and corrected them likewise. That changed their energies by +0.10 eV at +3, +0.17 eV at +2, +0.04 eV at +1, −0.04 eV at 0, −0.02 eV at 0 with the hole trapped, +0.05 eV at 0 with the hole trapped in another way and −0.08 eV at −1. The results include those changes, while the structures and the relaxation that follows a capture are the first cell's. Any other charge takes the change of the nearest one that was repeated without a trapped carrier. Counting from the valence-band top, the first cell alone gave (+3/+2) at 0.62 eV; (+2/0) unsettled at 1.59 eV; (0/−1) at 1.93 eV. Not all of that is settled. A still larger cell might move (0/−1) by up to as much again, either way.", "The level (+2/0) takes more than one electron at once (negative U), and there the charge +1 lies 0.61 eV higher. At the level (0/−1) the hole is localised on a pair of O that were 2.69 Å apart. Its energy is taken from the orbital that it empties, in the distorted cell with that orbital filled, since r²SCAN would spread it out, and moves with the valence-band top from r²SCAN to HSE06.", "At a charge of −1, it has 4 O at 2.32 to 2.39 Å, where Ga had 4 O at 1.83 to 1.87 Å. At a charge of +2, with one unpaired electron and 80% of the atoms' spin on two O, it has 9 O at 2.47 to 3.00 Å and 1 Ga at 2.93 Å, where Ga had 4 O at 1.83 to 1.87 Å, and lies 1.1 Å off the site, and one O atom has moved 3.3 Å off its site, and two O have formed a bond of 1.34 Å. At a charge of +3, with two unpaired electrons and 76% of the atoms' spin on three O, it has 8 O at 2.47 to 3.00 Å and 1 Ga at 2.94 Å, where Ga had 4 O at 1.83 to 1.87 Å, and lies 1.2 Å off the site, and one O atom has moved 3.2 Å off its site, and two O have formed a bond of 1.32 Å. At a charge of 0 the defect has the localised hole. It is shared by two O, which close from 2.69 to 2.26 Å and hold 57% and 29% of its orbital.", "At a charge of 0 the defect can capture an electron from the conduction-band bottom, which frees 2.40 eV. The atoms then move, by 3.6 amu^½ Å in mass-weighted distance, and give 1.26 eV to phonons, so the emission peaks at 1.14 eV. Of that relaxation, 0.36 eV is the correction for the cell's size, mostly for the ions' polarisation beyond it. The motion and its forces are only those within the cell. By the forces that set off that motion, the phonons' mean energy is 59 meV, and so the Huang–Rhys factor is 21. That makes the band 0.65 eV wide at half its height in the cold, and 0.71 eV at 300 K. The two states' parabolas cross 0.26 eV up, which is the classical barrier to capture without light. Any error in HSE06's gap passes into these energies. Stiff modes rule the phonons' mean energy, so the Huang–Rhys factor is a lower bound. In our tests of an earlier version of this method in GaN, emission peaks were 0.15 to 0.9 eV too low, or 4 to 26% of its gap.", "At a charge of +3 the last hole lies on the host, is repelled by the defect, and is bound by less than the valence-band top moves from r²SCAN to HSE06, so that charge isn't counted. By this method a hole also traps itself in the perfect crystal, by 0.68 eV, so no more than the rest of its depth binds it to the defect. Whether a charge more positive than +2 is stable isn't known, since that turns on an energy that this method can't give.", "These numbers aren't settled, and are only for information. With the Fermi level at the valence-band top, the formation energy came out at 2.04 eV at a charge of +3. Counted from the valence-band top, the runs put the level (+3/+2) at 0.69 eV.", "O₂ is taken as no richer than at 1000 K and 1 bar, and all else is at 0 K.", "The supercell's shape and volume were held, and the strain around this Ba reaches its images, so the formation energies may be too high or too low.", "HSE06 often makes so wide a gap too narrow, by a few tenths of an eV or, in the widest, by over 2 eV, so levels may lie further from one edge or both than is given, and one just inside the true gap may be missed. The edges' error also passes into the formation energies of charged states, and of those with a shallow or localised carrier.", "At a charge of +2, some of the holes are in a bond between the host's own O atoms. In r²SCAN the lowest such bond that we found in the perfect crystal, calculated likewise, has its own level (+2/0) 0.21 eV above the valence-band top. To move two of the defect's holes into one far away would cost 2.63 eV at +2.", "The chemical potentials rest on energies at 0 K in r²SCAN, by our DFT code, of the elements, the host and any competing phases, each relaxed within its symmetry and searched for lower magnetic states in small cells. Those phases were picked from lists of known and predicted crystals by earlier calculations and learned potentials' estimates, so one may have been missed. Unmeasured cells that seem to be only the host with a little of the guest weren't counted.", "The potentials depend on a compound of which our lists have no measured structure. If it isn't really so stable, the defect would usually cost less.", "Between the charges +3 and +2 this Ba's Bader charge changes by only 0.01 e, so the carriers that make that difference probably lie mostly on the host's atoms.", "Between the charges +2 and −1 this Ba's Bader charge changes by only 0.09 e, so the carriers that make that difference probably lie mostly on the host's atoms."], "on HSE06": ["Our DFT code then relaxed the perfect cell and seven of the defect's structures in HSE06, on the same lattice. The perfect cell's atoms moved by up to 0.02 Å, which gained 0.03 eV, and the defect's structures were given the same moves beforehand. The valence-band top and the gap of 4.21 eV are HSE06's by our DFT code for the crystal's own cell, whose atoms were relaxed likewise, but on a k-mesh and with its symmetry kept. That widened the gap by 0.01 eV.", "A charge of +3 isn't counted, since in r²SCAN the last carrier at +3 lies on the host, and is repelled by the defect.", "At each structure's end our DFT code searched for a lower electronic state, with the net spin free. The atoms were held in that search, so it can miss a state that is lower only once they have moved. For the states that count it found none more than 0.03 eV lower.", "With r²SCAN, VASP also relaxed the states that are stable or nearly so in a larger supercell, of 160 atoms whose images lie 12.2 Å apart, and corrected them likewise. That changed their energies by +0.10 eV at +3, +0.17 eV at +2, +0.04 eV at +1, +0.05 eV at 0 and −0.08 eV at −1. HSE06 wasn't run in that cell, and its energies at those charges are given the same changes. A still larger cell might move a level by up to as much again, either way. Any other charge takes the change of the nearest one that was repeated without a trapped carrier. Where its own hole is spread and not trapped, that state takes the change of the one without it.", "As the Fermi level rises through the gap, the defect's charge seems to go from +3 to +2, then −1. (+3/+2) isn't settled, and came out 0.49 eV above the valence-band top and 3.71 eV below the conduction-band bottom. (+2/−1) lies 1.64 eV above the valence-band top and 2.56 eV below the conduction-band bottom. It takes more than one electron at once (negative U), and there the charge +1 lies 1.00 eV higher and 0 lies 0.27 eV higher.", "Counting from the valence-band top, the study from r²SCAN's energies, in HSE06's gap of 4.20 eV on r²SCAN's structure, has (+3/+2) at 0.69 eV; (+2/0) at 1.52 eV; (0/−1) at 1.80 eV. That study's energy at a charge of 0 isn't plain r²SCAN's, whose self-interaction tends to spread a carrier. The trapped hole's energy is taken from its orbital, as calculated in the same structure without that carrier. Not all of that study's levels are settled.", "At a charge of −1, it has 4 O at 2.31 to 2.35 Å, where Ga had 4 O at 1.83 to 1.86 Å. At a charge of +2, with one unpaired electron and 88% of the atoms' spin on two O, it has 7 O at 2.44 to 2.96 Å and 1 Ga at 2.96 Å, where Ga had 4 O at 1.83 to 1.86 Å, and lies 1.1 Å off the site, and one O atom has moved 3.3 Å off its site, and two O have formed a bond of 1.29 Å. At a charge of +3, with two unpaired electrons and 85% of the atoms' spin on three O, it has 7 O at 2.46 to 2.95 Å and 1 Ga at 2.96 Å, where Ga had 4 O at 1.83 to 1.86 Å, and lies 1.2 Å off the site, and one O atom has moved 3.2 Å off its site, and two O have formed a bond of 1.29 Å.", "The defect's own relaxation in HSE06 gained 0.23 eV at +3, 0.10 eV at +2, 0.10 eV at +1, 0.05 eV at 0 and 0.10 eV at −1. With self-interaction taken out, the study in r²SCAN traps a hole 1.80 eV from the valence-band top, at a charge of 0. Methods can differ by half an eV or more on such a carrier, even on one structure.", "The following capture's numbers are only for information, and aren't settled, since one of its two states isn't counted as stable. At a charge of 0 the defect can capture an electron from the conduction-band bottom, which frees 2.83 eV. Of that relaxation, 0.32 eV is the correction for the cell's size, mostly for the ions' polarisation beyond it. The motion and its forces are only those within the cell. By the forces that set off that motion, the phonons' mean energy is 62 meV, and so the Huang–Rhys factor is 26. That makes the band 0.74 eV wide at half its height in the cold, and 0.81 eV at 300 K. The two states' parabolas cross 0.24 eV up, which is the classical barrier to capture without light. Any error in HSE06's gap passes into these energies. This capture is at the level (0/−1), 1.38 eV above the valence-band top and 2.83 eV below the conduction-band bottom. That isn't among the levels above, since the state at a charge of 0 misses being stable by 0.27 eV where it comes nearest. In that state, with one unpaired electron and 89% of the atoms' spin on two O, it has 4 O at 2.30 to 2.37 Å, where Ga had 4 O at 1.83 to 1.86 Å, and one O atom has moved 0.8 Å away from the defect's site.", "HSE06 often makes so wide a gap too narrow, by a few tenths of an eV or, in the widest, by over 2 eV, so levels may lie further from one edge or both than is given, and one just inside the true gap may be missed.", "The search can miss holes that are trapped on separate anions, and the hybrid was given a further start for them only where its notes say so, on one choice of atoms. So a state with several holes may lie lower than any here, by some tenths of an eV or more, which would move or add levels on the valence band's side.", "At a charge of +2, some of the holes are in a bond between the host's own O atoms. In HSE06 the lowest such bond that we found in the perfect crystal, calculated likewise, has its own level (+2/0) 0.34 eV above the valence-band top. To move two of the defect's holes into one far away would cost 2.87 eV at +2."], "on DD-RSH-CAM": ["Our DFT code then relaxed the perfect cell and seven of the defect's structures in DD-RSH-CAM, on the same lattice. The perfect cell's atoms moved by up to 0.06 Å, which gained 0.18 eV, and the defect's structures were given the same moves beforehand. The valence-band top and the gap of 5.72 eV are DD-RSH-CAM's by our DFT code for the crystal's own cell, whose atoms were relaxed likewise, but on a k-mesh and with its symmetry kept. That widened the gap by 0.04 eV. DD-RSH-CAM's share of exact exchange falls from 100% at short range to 26% at long range, which is the inverse of the crystal's electronic permittivity, and is half way between at 0.3 Å.", "A charge of +3 isn't counted, since in r²SCAN the last carrier at +3 lies on the host, and is repelled by the defect.", "At each structure's end our DFT code searched for a lower electronic state, with the net spin free. The atoms were held in that search, so it can miss a state that is lower only once they have moved. For the states that count it found none more than 0.03 eV lower.", "With r²SCAN, VASP also relaxed the states that are stable or nearly so in a larger supercell, of 160 atoms whose images lie 12.2 Å apart, and corrected them likewise. That changed their energies by +0.10 eV at +3, +0.17 eV at +2, +0.04 eV at +1, +0.05 eV at 0 and −0.08 eV at −1. DD-RSH-CAM wasn't run in that cell, and its energies at those charges are given the same changes. A still larger cell might move a level by up to as much again, either way. Any other charge takes the change of the nearest one that was repeated without a trapped carrier. Where its own hole is spread and not trapped, that state takes the change of the one without it.", "As the Fermi level rises through the gap, the defect's charge seems to go from +3 to +2, then −1. (+3/+2) isn't settled, and came out 1.74 eV above the valence-band top and 3.99 eV below the conduction-band bottom. (+2/−1) lies 2.71 eV above the valence-band top and 3.01 eV below the conduction-band bottom. It takes more than one electron at once (negative U), and there the charge +1 lies 0.65 eV higher and 0 lies 0.18 eV higher.", "Counting from the valence-band top, the study from r²SCAN's energies, in HSE06's gap of 4.2 eV, has (+3/+2) at 0.69 eV; (+2/0) at 1.52 eV; (0/−1) at 1.80 eV. That puts (+3/+2) 3.50 eV, (+2/0) 2.67 eV and (0/−1) 2.40 eV below HSE06's conduction-band bottom. That study's energy at a charge of 0 isn't plain r²SCAN's, whose self-interaction tends to spread a carrier. The trapped hole's energy is taken from its orbital, as calculated in the same structure without that carrier. Not all of that study's levels are settled.", "At a charge of −1, it has 4 O at 2.30 to 2.36 Å, where Ga had 4 O at 1.83 to 1.87 Å. At a charge of +2, with one unpaired electron and 92% of the atoms' spin on two O, it has 7 O at 2.44 to 2.95 Å and 1 Ga at 2.96 Å, where Ga had 4 O at 1.83 to 1.87 Å, and lies 1.0 Å off the site, and one O atom has moved 3.3 Å off its site, and two O have formed a bond of 1.27 Å. At a charge of +3, with two unpaired electrons and 90% of the atoms' spin on three O, it has 7 O at 2.47 to 2.94 Å and 1 Ga at 2.97 Å, where Ga had 4 O at 1.83 to 1.87 Å, and lies 1.2 Å off the site, and one O atom has moved 3.2 Å off its site, and two O have formed a bond of 1.27 Å.", "The defect's own relaxation in DD-RSH-CAM gained 0.45 eV at +3, 0.27 eV at +2, 0.39 eV at +1, 0.25 eV at 0 and 0.18 eV at −1. With self-interaction taken out, the study in r²SCAN traps a hole 1.80 eV from the valence-band top, at a charge of 0. Methods can differ by half an eV or more on such a carrier, even on one structure.", "The following capture's numbers are only for information, and aren't settled, since one of its two states isn't counted as stable. At a charge of 0 the defect can capture an electron from the conduction-band bottom, which frees 3.19 eV. The atoms then move, by 2.6 amu^½ Å in mass-weighted distance, and give 1.15 eV to phonons, so the emission peaks at 2.03 eV. Of that relaxation, 0.34 eV is the correction for the cell's size, mostly for the ions' polarisation beyond it. The motion and its forces are only those within the cell. By the forces that set off that motion, the phonons' mean energy is 60 meV, and so the Huang–Rhys factor is 19. That makes the band 0.62 eV wide at half its height in the cold, and 0.68 eV at 300 K. The two states' parabolas cross 0.90 eV up, which is the classical barrier to capture without light. Any error in DD-RSH-CAM's gap passes into these energies. This capture is at the level (0/−1), 2.54 eV above the valence-band top and 3.19 eV below the conduction-band bottom. That isn't among the levels above, since the state at a charge of 0 misses being stable by 0.18 eV where it comes nearest. In that state, with one unpaired electron and 77% of the atoms' spin on one O, it has 4 O at 2.27 to 2.35 Å, where Ga had 4 O at 1.83 to 1.87 Å.", "In our tests on oxides of Zn, Cd or main-group metals, DD-RSH-CAM's gap was usually wider than the measured one, in nine of them by 0.7 eV on average. So this gap may be too wide, and levels may lie nearer one edge or both than is given.", "The search can miss holes that are trapped on separate anions, and the hybrid was given a further start for them only where its notes say so, on one choice of atoms. So a state with several holes may lie lower than any here, by some tenths of an eV or more, which would move or add levels on the valence band's side.", "At a charge of +2, some of the holes are in a bond between the host's own O atoms. In DD-RSH-CAM the lowest such bond that we found in the perfect crystal, calculated likewise, has its own level (+2/0) 1.40 eV above the valence-band top. To move two of the defect's holes into one far away would cost 2.81 eV at +2."]}, "run_times": ["HSE06 single point, with a search for lower states, in our DFT code (80 atoms): 228 s on 8 vCPUs (AMD EPYC).", "HSE06 relaxation, with a search for lower states, in our DFT code, 2 runs (80 atoms): 163 to 533 s each on 8 vCPUs (AMD EPYC).", "HSE06 band edges of the host in our DFT code (10 atoms): 18 s on 16 vCPUs (AMD EPYC).", "HSE06 relaxation of the host's own cell in our DFT code (10 atoms): 97 s on 8 vCPUs (Intel Xeon).", "HSE06 band edges of the host in our DFT code (10 atoms): 29 s on 8 vCPUs (AMD EPYC).", "HSE06 relaxation, with a search for lower states, in our DFT code, 3 runs (80 atoms): 31 to 39 s each on one H100.", "HSE06 relaxation, with a search for lower states, in our DFT code, 3 runs (80 atoms): 25 to 40 s each on one H200.", "DD-RSH-CAM single point, with a search for lower states, in our DFT code (80 atoms): 378 s on 8 vCPUs (AMD EPYC).", "DD-RSH-CAM relaxation, with a search for lower states, in our DFT code (80 atoms): 300 s on 8 vCPUs (AMD EPYC).", "DD-RSH-CAM band edges of the host in our DFT code (10 atoms): 24 s on 16 vCPUs (AMD EPYC).", "DD-RSH-CAM relaxation of the host's own cell in our DFT code (10 atoms): 240 s on 8 vCPUs (Intel Xeon).", "DD-RSH-CAM band edges of the host in our DFT code (10 atoms): 210 s on 8 vCPUs (Intel Xeon).", "DD-RSH-CAM relaxation, with a search for lower states, in our DFT code, 6 runs (80 atoms): 39 to 72 s each on one H200.", "DD-RSH-CAM relaxation, with a search for lower states, in our DFT code (80 atoms): 30 s on one H100.", "HSE06 single point, with a search for lower states, in our DFT code (80 atoms): 11 s on one H200.", "DD-RSH-CAM single point, with a search for lower states, in our DFT code (80 atoms): 16 s on one H100.", "HSE06 single point of a reference in our DFT code, 2 runs (1 to 4 atoms): 19 to 37 s each on 8 vCPUs (AMD EPYC).", "r²SCAN single point, with a search for lower states, in our DFT code, 5 runs (80 atoms): 55 to 226 s each on 8 vCPUs (AMD EPYC, Intel Xeon).", "r²SCAN single point of a reference in our DFT code, 2 runs (1 to 4 atoms): 2 to 4 s each on 8 vCPUs (AMD EPYC)."]}